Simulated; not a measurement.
{"formula": "Be2Ge2AsP3", "space_group": "C2", "property": "point defect", "of": {"defect": "Ge vacancy"}, "method": {"name": "HSE06 supercell at one k-point, with the atoms held where r²SCAN left them after a search in PBEsol, and corrected for its size", "program": "VASP 6.6.1, with our DFT code for the band gap and the permittivities, and pydefect 0.10.1 for the correction", "known_error": "This sort of defect wasn't checked systematically, but donors' levels deeper than 0.1 eV were 0.3 eV from measured ones on average, and anion vacancies' 0.5 eV."}, "notes": ["Charges from +2 to −4 were calculated, in a supercell of 48 atoms whose images lie 9.8 Å apart. There, at one mean-value k-point, away from Γ, VASP relaxed 48 defect structures with PBEsol, and then, with r²SCAN, the best at each charge that the defect held. A relaxation stops, often at its first step in the second functional, once it is predicted to gain under 4 meV more in the first or 8 meV in the second, and that gain is counted. One that runs out of steps may have up to 50 meV left. The size correction (after Kumagai and Oba) uses a static permittivity of 11.0 to 11.3 by axis.", "At a charge of −2 or above, the vacancy's holes can bond the anions around it in many ways. So further starting structures brought those anions together, or moved one towards the empty site. The most promising new structures, if any, were also relaxed in r²SCAN, and count where it finds them clearly lower. A still lower one isn't ruled out."], "caution": "Some of these results are doubtful; see the notes after them.", "values": {"host_band_gap_eV": 1.48, "stable_charges": [1, 0], "further_charges_may_be_stable": true, "transition_levels": [{"charges": "+1/0", "above_valence_band_eV": 0.25, "below_conduction_band_eV": 1.23}]}, "structure": {"cell": {"a": 11.739, "b": 5.235, "c": 5.241, "beta": 116.47}, "sites": [["Be", "4c", 0.1283, 0, 0.87], ["Ge", "4c", 0.1265, 0.513, 0.3815], ["As", "2a", 0, 0.2265, 0], ["P", "2b", 0, 0.7838, 0.5], ["P", "4c", 0.2499, 0.2571, 0.7739]], "relaxed_in": "r²SCAN", "starting_structure": "a calculated one from the Open Quantum Materials Database"}, "ground_state": {"method": "r²SCAN", "program": "our DFT code", "energy_above_hull_meV_per_atom": 4, "magnetic_order": "none"}, "notes_on_the_results": {"notes": ["VASP then ran HSE06 on three of the defect's structures and on the perfect cell, with the atoms held. Those are the states that were stable in r²SCAN or might become so, and the hybrid hasn't tested any other charge. The valence-band top is the perfect cell's highest level, moved by r²SCAN's step from its k-point to the true top, and the gap of 1.5 eV is HSE06's by our DFT code.", "As the Fermi level rises through the gap, the defect's charge goes from +1 to 0. (+1/0) lies 0.25 eV above the valence-band top and 1.23 eV below the conduction-band bottom. No negative state was found to be stable in the gap.", "Counting from the valence-band top, the study from r²SCAN's energies, in the same gap, has (+1/0) at 0.24 eV.", "At a charge of 0, one As atom nearby moves 2.2 Å, into the empty site, and then has 3 P at 2.38 Å. At a charge of +1, with one unpaired electron and 48% of the atoms' spin on one Ge, one As atom nearby moves 2.2 Å, into the empty site, and then has 3 P at 2.38 Å.", "At a charge of 0 and +1 it has in effect become As on Ge's site beside a vacancy of As. No barrier to that change was calculated, so a plain vacancy may persist, with other levels. Only the nearest neighbours are listed, so longer bonds may be left out.", "The study in r²SCAN has these doubts, which the hybrid hasn't tested. With the Fermi level at the conduction-band bottom, Be on Ge's site and a distant vacancy of Be together cost 1.2 eV less, so there this vacancy may turn into such a pair.", "The remaining notes are on the crystal's structure and ground state.", "At its size, the gap in r²SCAN is typically 20 to 40% too narrow, by our tests, and can be under half the real one."]}, "run_times": {"this_property": ["Our DFT code, r²SCAN single point, 2 runs (8 atoms): 6 s (72 k-points) and 11 s (245 k-points) on 4 vCPUs (AMD EPYC).", "Our DFT code, HSE06 single point with band energies (8 atoms, 5×5×5 k-mesh, bands at 3 k-points): 60 s on 16 vCPUs (AMD EPYC).", "Our DFT code, r²SCAN single point with band energies (8 atoms, 128 k-points, bands at 4 k-points): 6 s on 4 vCPUs (AMD EPYC 9R45).", "Our DFT code, r²SCAN DFPT Γ-point phonons, permittivity and Born charges with their ground state (8 atoms, 147 k-points, 9×9×9 k-mesh for the density and further k-points of its own for the field's response): 51 s on 16 vCPUs (AMD EPYC).", "pydefect, finite-size charge corrections, 46 runs: 2 to 4 s each on 4 vCPUs, summing to 2.0 min.", "Its runs, timed or not, include those on the perfect crystal, and the semilocal search for the defect's structures."]}}